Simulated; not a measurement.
{"title": "A matched pair for the selective deposition of Mo: MoCl₅, with no inhibitor, on Cl-terminated Si and on SiO₂", "precursor": "MoCl₅ [molybdenum pentachloride]", "co-reactant": "H₂ [hydrogen]", "series": ["Selective deposition: MoCl₅ [molybdenum pentachloride], with no inhibitor, on two surfaces. The first is each member in turn, and the second is amorphous SiO₂ with 4.1 OH per nm²", "Selective deposition: each precursor, with no inhibitor, on two surfaces. The first is Si(100)-(2×1), with one Cl on each dimer atom, and the second is amorphous SiO₂ with 4.1 OH per nm²"], "method": "Plane-wave PAW DFT, on periodic slabs. Learned potentials quenched any glass and proposed the poses and paths, and r²SCAN+rVV10 refined the lowest, so it gives the structures, bond lengths and charges. The other functionals' energies are single points on those structures, with hybrids only where the slab has a gap. A lower pose or path may exist, and only a few sorts of first reaction were searched.", "known_errors": "Such calculations failed our test of whether they predict a measured selectivity. A kinetic rule, which we fixed beforehand, turned their energies into a call of growth on one surface, on the other, or with no selectivity. It was right for 22 of 50 published cases (44%), where always saying “no selectivity” is right for 25. Of the 25 selective cases it got 6 and had 3 backwards, and it called 9 of the other 25 selective. Where all the functionals agreed it was right for 19 of 38. On 24 further cases it got 11, as does that same guess. This tests the slabs, the energies and that rule together, and says nothing of any one energy's accuracy. The simpler comparisons of rates that are given here weren't tested themselves, and neither they nor the methods' agreement should be read as a forecast of whether or where a film grows. Each surface is one small, ideal patch, which is taken to stay as it is. A rate is that of the most reactive site that was found, however scarce, so a face with few such sites can seem as reactive as one with many. Steps, grain boundaries, dirt, later reactions, the precursor's decomposition in the gas and the growth of nuclei are left out, so a ratio of first steps' rates isn't a film's selectivity. This method's transition states missed our check against measurements: r²SCAN+rVV10 put 18 of 19, mostly of small molecules on silicon and metals, lower against the gas than experiments do, and was off by 0.38 eV on average (76% of their mean size, or 3.7 decades in a rate at 250 °C), and rev-vdW-DF2 by 0.30 eV (59%). A second check judged r²SCAN+rVV10's mean errors by pass marks that we fixed beforehand. Its measurements are mostly of small molecules, and its desorptions mostly of weakly bound ones, near 200 K. The 55 free-energy barriers to desorption from metals were 22% off, mostly too high, which passes, but is no better than guessing one value for all (rev-vdW-DF2 was 30% off, mostly too low, and misses). Without Au and Ag r²SCAN+rVV10's error is 32%, which would miss. The 31 on bare oxides and graphite were 18% off, which passes (rev-vdW-DF2 was 29% off, and misses). The 20 prefactors of desorption were 1.5 decades off, mostly too high, which only just passes, but is no better than guessing one value for all. The 16 free-energy barriers to a first reaction on metals were 26% off, mostly too low, which misses (rev-vdW-DF2 was 26% off, mostly too low, and misses). The 14 free-energy barriers to a layer's decomposition on metals were 51% off, mostly too high, which misses, and is no better than guessing one value for all (rev-vdW-DF2 was 50% off, and misses). The worst was four times too high, in a perfect layer that left its fragments no free site, and 3 more layers gave no value. The 10 chances that a precursor reacts at a collision were 4.2 decades off, too high in 8, which misses, and is no better than guessing one value for all (rev-vdW-DF2 was 4.0 decades off, too high in 8, and misses). About half of those references are our estimates from the dose that saturates a face, whereas the calculation is for its best site. The 12 chances that H₂ or CH₄ reacts at a collision with a metal were 1.6 decades off, too high in 12, which passes (rev-vdW-DF2 was 1.0 decades off, too high in 10, and passes). The 43 full layers' densities were 27% off, which misses. On metals the outcome was right for 42 of 43 molecules that react on heating, and 18 of 27 that leave whole, which misses. Another 5 of its slowest cases hadn't ended. No rate was checked for a precursor of Mo, Ru or Hf, on a native oxide, or for any precursor on a layer. The SiO₂ slab isn't in its lowest form. The values here count from the slab as it was prepared, unless they say otherwise.", "definitions": "Energies are electronic ones, in eV, with no zero-point term. A binding energy, a top and a reaction energy count from the surface and the molecule apart, and are negative where they lie lower. A reaction's top is its highest saddle, or what stands in for one, and its products may lie higher still. Its barrier is that top above the whole molecule's bound state, as it's given. No barrier was searched between that state and the gas or a path's start, so the desorption barrier is taken as the binding's size. A reaction's values are those of the site where its path was followed, and its product may lie lower at another. A table of the fastest reaction's rates takes each method's own fastest at each temperature. A star marks what is bound to the surface, and ·H a molecule or ligand that has taken up a hydrogen.", "rates": {"about": "Rates are by transition-state theory, from each named method's energies on r²SCAN+rVV10's structures, with a value for each temperature. The spread is the range of the methods' logarithms. rev-vdW-DF2 and optB88-vdW are close kin, so their agreement shows little. Gases are ideal, with their translation, rigid rotation, symmetry number and spin. Calculated vibrations are r²SCAN+rVV10's harmonic ones, of the whole molecule and of the surface's light atoms that it engages. A small imaginary one counts as real, and any under 50 cm⁻¹ is raised to that. Estimated vibrations come from a rule of ours, which turns a gas's rigid motions into soft vibrations and is fitted to calculated ones, so their prefactors are only typical ones. On 919 calculated states, most of them outside that fit, it misses the free energy's thermal part by 12% on average (about 13-fold in a rate at 280 °C), and by far more with bulky ligands, so it's shifted to match a like calculated state where there is one. Where H₂ meets a precursor's fragment, the estimate for a top or an added product is instead the median of the like calculated ones, which misses those by 7% on average. Every site is taken to cover 0.2 nm², to match the calculated one, to ignore its neighbours and to trap each molecule that strikes it while it's empty. Desorption follows from that by detailed balance. “At once” marks a constant over kT/h, about 10¹³ s⁻¹, where this theory fails and no spread is given. A reaction's rate is how fast an unreacted site is converted for good, if that were its only reaction. A product can fall back until its by-product leaves, or until a further step uses it up, which is assumed to take a second. Only the time that a site spends unreacted is counted, so a rate can exceed that step's. The rate includes the wait for a molecule, so it can't exceed the collisions, and methods that all reach that limit may still differ on the barrier. Tunnelling, other conformers and a weakly bound molecule's free gliding are left out, so the spread isn't the whole error. These are single steps on an ideal face, and not rates of growth.", "celsius": [250, 400, 550], "pressures_Pa": {"precursor": 10, "co-reactant": 100}}, "surfaces": {"Cl-terminated Si": {"is": "Si(100)-(2×1), with one Cl on each dimer atom", "slab's_band_edges_from_the_vacuum_eV": {"r²SCAN+rVV10": {"highest_filled": -6.22, "lowest_empty": -4.71}, "HSE06-D3(BJ)": {"highest_filled": -6.55, "lowest_empty": -4.6}}}, "SiO₂": {"is": "amorphous SiO₂ with 4.1 OH per nm²", "note": "This is one patch of 1.5 nm² of one glass, whose sites differ from each other and from other patches'. It has strained small rings, and hollows about 5 Å deep.", "slab's_band_edges_from_the_vacuum_eV": {"r²SCAN+rVV10": {"highest_filled": -8.15, "lowest_empty": -1.93}, "HSE06-D3(BJ)": {"highest_filled": -9.09, "lowest_empty": -1.75}}}}, "precursor_on_the_clean_surfaces": {"Cl-terminated Si": {"cell": "1.18 nm², 80 atoms before the gas, 2×2 k-points and 510 eV", "whole_molecule": {"held_by": "no bond or hydrogen bond, going by distances", "shortest_distances_Å": {"its Cl to the face's Cl": 3.6}, "binding_energy_eV": {"r²SCAN+rVV10": -0.4, "rev-vdW-DF2": -0.35, "optB88-vdW": -0.51, "HSE06-D3(BJ)": -0.52, "spread": "0.17 eV (43%)"}, "vibrations": "calculated", "desorption": {"log10_rate_constant_per_second": {"r²SCAN+rVV10": ["at once", "at once", "at once"], "rev-vdW-DF2": ["at once", "at once", "at once"], "optB88-vdW": [12.6, "at once", "at once"], "HSE06-D3(BJ)": [12.6, "at once", "at once"]}}}, "fastest_reaction_by_r²SCAN+rVV10_at_400_C": {"equation": "MoCl₅ → MoCl₅, which only trades Cl with the face, and is left with no bond to it", "doubts": ["Some of these results are doubtful; see the notes after them."], "sort": "a reaction in which the face's Si–Cl bond parts", "lengths_at_its_top_Å": {"Si–Cl, parting": 2.25, "Cl–Si, forming": 2.64}, "barrier_eV": {"r²SCAN+rVV10": 0.8, "rev-vdW-DF2": 0.73, "optB88-vdW": 0.72, "HSE06-D3(BJ)": 0.81, "spread": "0.09 eV (11%)"}, "top_eV": {"r²SCAN+rVV10": 0.41, "rev-vdW-DF2": 0.38, "optB88-vdW": 0.21, "HSE06-D3(BJ)": 0.3, "spread": "0.20 eV (49%)"}, "reaction_energy_eV": {"r²SCAN+rVV10": -0.36, "rev-vdW-DF2": -0.32, "optB88-vdW": -0.46, "HSE06-D3(BJ)": -0.45, "spread": "0.14 eV (39%)"}, "vibrations": "calculated", "log10_prefactor_per_second_at_400_C": 11.1, "notes_on_the_results": {"doubts": ["By r²SCAN+rVV10 at 400 °C its product mostly falls back, so its rate rests on the assumed further step, and would be higher if that is quicker.", "Its product is a neutral MoCl₅ with no bond to the face, which could desorb. That wasn't calculated, so its rate isn't that of anything's staying, and leaves out any escape before that product falls back."]}}, "other_reactions": [{"equation": "MoCl₅ → MoCl₄* + Cl*, opening one of the face's Si–Si bonds (one of its paths)", "doubts": ["Some of these results are doubtful; see the notes after them."], "r²SCAN+rVV10": {"top_eV": 1.25, "reaction_energy_eV": 0.84}, "notes_on_the_results": {"doubts": ["At 400 °C its product mostly falls back.", "The total spin changes on its way, and that crossing wasn't calculated.", "Its path passes through a reacted state 0.6 eV below its product in r²SCAN+rVV10, in which the new bonds aren't yet those of the equation. The reaction may stop there, and that earlier step has no rate of its own here.", "Its path passes through a neutral MoCl₄ with no bond to the face, and then climbs 0.99 eV. That molecule may desorb first, so this rate is an upper limit."]}}, {"equation": "MoCl₅ → MoCl₄* + Cl*, opening one of the face's Si–Si bonds (one of its paths)", "r²SCAN+rVV10": {"top_eV": 1.47, "reaction_energy_eV": 0.67}, "notes_on_the_results": {"doubts": ["At 400 °C its product mostly falls back."]}}]}, "SiO₂": {"cell": "1.45 nm², 101 atoms before the gas, 1×1 k-points and 540 eV", "whole_molecule": {"held_by": "1 bond between its Mo and the face's O and 1 hydrogen bond between its Cl and the face's H", "shortest_distances_Å": {"its Mo to the face's O": 2.28, "its Cl to the face's H": 2.11}, "bader_charge_of_the_bound_molecule_e": -0.04, "binding_energy_eV": {"r²SCAN+rVV10": -1.08, "rev-vdW-DF2": -0.9, "optB88-vdW": -1.18, "HSE06-D3(BJ)": -1.15, "spread": "0.28 eV (26%)"}, "vibrations": "calculated", "desorption": {"log10_prefactor_per_second_at_400_C": 17.6, "log10_rate_constant_per_second": {"r²SCAN+rVV10": [8.3, 10.4, 11.7], "rev-vdW-DF2": [10.0, 11.7, 12.8], "optB88-vdW": [7.4, 9.7, 11.1], "HSE06-D3(BJ)": [7.6, 9.9, 11.3], "spread": [2.6, 2.0, 1.7]}}}, "fastest_reaction_by_r²SCAN+rVV10_at_400_C": {"equation": "O–H* + MoCl₅ → O–MoCl₄* + HCl", "doubts": ["Some of these results are doubtful; see the notes after them."], "sort": "exchange of its Cl with the face's O–H", "lengths_at_its_top_Å": {"O–H, parting": 1.83, "H–Cl, forming": 1.31, "Mo–O, forming": 1.96}, "barrier_eV": {"r²SCAN+rVV10": 0.66, "rev-vdW-DF2": 0.6, "optB88-vdW": 0.56, "HSE06-D3(BJ)": 0.64, "spread": "0.10 eV (15%)"}, "reaction_energy_with_the_by_product_in_the_gas_eV": {"r²SCAN+rVV10": -0.2, "rev-vdW-DF2": -0.15, "optB88-vdW": -0.4, "HSE06-D3(BJ)": -0.35, "spread": "0.25 eV (125%)"}, "the_same_with_the_product_settled_to_a_lower_form_which_the_rates_do_not_use_eV": {"r²SCAN+rVV10": -0.67, "rev-vdW-DF2": -0.5, "optB88-vdW": -0.65, "HSE06-D3(BJ)": -0.72, "spread": "0.22 eV (33%)"}, "desorption_barrier_of_the_by_product_eV": {"r²SCAN+rVV10": 0.34, "rev-vdW-DF2": 0.31, "optB88-vdW": 0.4, "HSE06-D3(BJ)": 0.37, "spread": "0.09 eV (26%)"}, "vibrations": "calculated", "log10_prefactor_per_second_at_400_C": 13.3, "notes_on_the_results": {"doubts": ["Another proposed path, which might be lower, came to nothing in DFT."]}}, "other_reactions": [{"equation": "MoCl₅ → MoCl₄* + Cl*", "no_result": "DFT followed it, but its top, its product or its rate was unsound, so its values are left out. As calculated it wasn't clearly faster than those that are given, though it might be."}]}}, "comparison": {"about": "These are calculated steps on ideal slabs, and no forecast of whether or where a film grows, even where the methods agree. A rule that we built on such steps called 22 of 50 published cases of selective deposition rightly (44%), where always saying “no selectivity” gets 25. What follows comes from the same states as the rates above. The precursor's uptake is how often an empty site gains it for at least a second. Where the bound molecule stays that long, every collision is assumed to count, less any that a calculated saddle before that state turns back. Otherwise it's the collisions times the chance of its likeliest reaction that leaves its central atom there. It has a range where a product can fall back or carry that atom off, or where the whole molecule, if it ignored its neighbours, would fill most sites but leaves within a second, as the further step that uses that state up takes a second or no time. Where r²SCAN+rVV10 has a by-product leave within that second, its calculated exit is the further step, and gives no range.", "log10_of_the_precursor's_uptake_on_Cl-terminated Si_over_that_on_SiO₂": {"r²SCAN+rVV10": ["-23.3 to -17.5", "-20.8 to -13.8", "-19.2 to -11.4"], "rev-vdW-DF2": ["-22.7 to -18.2", "-20.3 to -14.3", "-18.8 to -11.8"], "optB88-vdW": ["-23.3 to -18.3", "-21.4 to -15.0", "-19.8 to -12.5"], "HSE06-D3(BJ)": ["-20.5 to -14.7", "-18.8 to -11.8", "-17.6 to -9.8"], "spread": [3.6, 3.2, 2.7]}, "at_400_C": "By r²SCAN+rVV10, on Cl-terminated Si the precursor is taken up by reacting (MoCl₅ → MoCl₄* + Cl*, opening one of the face's Si–Si bonds (one of its paths)), at under 10^-10 s⁻¹. On SiO₂ the precursor is taken up by reacting (O–H* + MoCl₅ → O–MoCl₄* + HCl), at about 10^2 s⁻¹. On SiO₂ that reaction may have an easier way than the one that is given, so the rate may be too low. Its calculated uptake is at least tenfold faster on SiO₂ by all 4 methods."}, "run_times": {"about": "Measured hours of all the calculations that this pair draws on, most of which other records share. A card is a GPU.", "programs": ["dft", "dft", "PET-MAD-S 1.6.0", "simple-dftd3 1.7"], "r²SCAN+rVV10": {"core_hours": 484.46}, "rev-vdW-DF2": {"core_hours": 13.77}, "optB88-vdW": {"core_hours": 13.01}, "HSE06-D3(BJ)": {"core_hours": 63.15, "card_hours": 0.07}, "ωB97M-V": {"core_hours": 2.57}, "searches, and other runs": {"core_hours": 82.03, "card_hours": 0.11}}}